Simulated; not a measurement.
{"reaction": "SiH(NMe2)3 + H2O → SiH(NMe2)2(OH) + HNMe2", "what": "Exchange of NMe2 in tris(dimethylamino)silane (3DMAS) with H2O, in the gas", "ligands": {"NMe2": "dimethylamido", "OH": "hydroxo"}, "about": "Each species is calculated as one uncharged molecule in vacuum, in its lowest form found, whatever its form in a real solid, liquid or vapour. Molecules are chosen to fill series, and some have never been made.", "series": ["Exchange of X in SiHX3 with H2O, in the gas", "Exchange of NMe2 in Si(NMe2)3Z with H2O, in the gas", "Exchange of NMe2 in SiH(NMe2)3 with a co-reactant, in the gas"], "method": {"program": "The DFT code, in Gaussian basis sets, with all electrons and scalar relativity (X2C).", "structures": "Shapes, conformers and spins were searched with the learned potential OrbMol-v2. The lowest few of each spin were then relaxed in PBE0-D3(BJ), which also gave the harmonic vibrations. That used x2c-TZVPPall on C and H, and the energies' basis on other atoms.", "energies": "Single points on those structures, each with a search for lower electronic states, in x2c-TZVPPall (quadruple zeta from K on) with added diffuse functions, and with no counterpoise correction. Open shells are unrestricted, and so is a singlet where that lowers it. Each species has the spin that is lowest in ωB97M-V, which is the main method. ωB97M(2) is a double hybrid.", "CCSD(T)": "On restricted Hartree–Fock orbitals, in x2c-TZVPPall, plus MP2's change on going to x2c-QZVPPall with added diffuse functions. Hf to Hg instead have cc-pwCVTZ-PP and cc-pwCVQZ-PP, with core potentials. The valence is correlated, with any shells just under it, and the rest is frozen. It isn't extrapolated to a complete basis.", "thermal_terms": "An ideal gas at 1 bar, of rigid rotors with PBE0-D3(BJ)'s unscaled harmonic vibrations. The entropy of modes under about 100 cm⁻¹ is damped by Grimme's formula. Only one conformer counts, so entropies and free energies of floppy molecules are rough. All the methods share these terms, and the spin–orbit shift.", "charges_and_bond_orders": "Intrinsic charges and spin populations come from the DFT code's own form of intrinsic atomic orbitals, and bond orders are Wiberg–Mayer indices in similar orbitals.", "spin_orbit_coupling": "Only degenerate radicals' first-order lowering is counted, from their PBE0 orbitals, or for a free atom from the DFT code's built-in PBE atom."}, "check_against_measurements": "This reaction counts as unchecked, as the check had too few cases like it. On 30 measured exchange enthalpies (nearly all the mean, per ligand, of replacing all of a centre's halides, methyls or hydrides with HF or water), ωB97M-V is off by a mean of 5 kJ/mol (11%), and passes the marks that were set beforehand.", "check_of_the_search": "Of 139 random reactions that were searched again, with 2.5 times the effort and other random starts, 0 of 263 species and 2 of 32 saddles came out over 4 kJ/mol lower. The largest fall in a barrier was 41 kJ/mol (13%). The reaction enthalpies moved by a mean of 0.1 kJ/mol (0.04%). That leaves out 1 whose repeat hadn't ended.", "products_less_reactants": {"enthalpy_at_298_K_kJ_per_mol": {"ωB97M-V": -40.3, "PBE0-D3(BJ)": -38.0, "r²SCAN-D4": -44.6, "ωB97M(2)": -40.4, "CCSD(T)": -40.1}, "agreement": "The 5 values agree on its sign. They span 7 kJ/mol, or 16% of ωB97M-V's.", "its_parts_kJ_per_mol": {"ωB97M-V electronic energy": -43.1, "spin–orbit shift": 0.0, "PBE0-D3(BJ) zero-point energy": 6.4, "heating to 298 K": -3.6}, "PBE0-D3(BJ)_entropy_at_298_K_J_per_mol_K": 33, "ωB97M-V_Gibbs_energy_at_1_bar_kJ_per_mol": {"298 K": -50, "500 K": -57, "700 K": -65}, "D3(BJ)_dispersion's_part_of_PBE0's_value_kJ_per_mol": 12.5}, "barrier": {"path": "One step, in the reactant's spin, in which one molecule of the co-reactant binds to the centre, and passes a hydrogen to the leaving ligand's donor atom. No other mechanism was searched, and one may be faster. Any complex of the two reactants isn't calculated here. Where a Lewis acid meets a base such as NH3 or H2O, the barrier from their complex can be higher by 100 kJ/mol or more.", "search": "It's the lowest found in 32 tries with the learned potential OrbMol-v2, refined in PBE0-D3(BJ). Only the potential's own saddle, which lies close by, was followed downhill to both sides.", "check_against_measurements": "This kind of step is unchecked, as the check had no such case. A check on 9 measured activation energies (of β-hydride elimination from alkyls of B, Al and Ga, and of the decay of SiH4, Si2H6 and GeH4) missed its marks, as only 5 gave a saddle in PBE0. With ωB97M-V added for such saddles, 9 of the same cases give one, and ωB97M-V is off by a mean of 10 kJ/mol (6.3%), and most on Si2H6, whose saddle lies under its products. Its changes between like molecules are 83% off, and too few are clear for a verdict.", "from_the_separate_reactants_to_the_saddle_without_tunnelling": {"enthalpy_at_298_K_kJ_per_mol": {"ωB97M-V": 66.8, "PBE0-D3(BJ)": 60.4, "r²SCAN-D4": 54.6, "ωB97M(2)": 68.5, "CCSD(T)": 69.8}, "agreement": "The 5 values agree on its sign. They span 15 kJ/mol, or 23% of ωB97M-V's.", "its_parts_kJ_per_mol": {"ωB97M-V electronic energy": 70.3, "spin–orbit shift": 0.0, "PBE0-D3(BJ) zero-point energy": 2.7, "heating to 298 K": -6.2}, "PBE0-D3(BJ)_entropy_at_298_K_J_per_mol_K": -160, "ωB97M-V_Gibbs_energy_at_1_bar_kJ_per_mol": {"298 K": 115, "500 K": 148, "700 K": 180}, "D3(BJ)_dispersion's_part_of_PBE0's_value_kJ_per_mol": -10.3}, "saddle_in_PBE0-D3(BJ)": {"imaginary_wavenumber_cm⁻¹": 930, "breaking": [{"bond": "O–H", "length_Å": 1.18, "order": 0.43}, {"bond": "Si–N", "length_Å": 1.875, "order": 0.55}], "forming": [{"bond": "N–H", "length_Å": 1.295, "order": 0.41}, {"bond": "Si–O", "length_Å": 2.129, "order": 0.28}], "moving_hydrogen's_intrinsic_charge_e": 0.34, "centre's_intrinsic_charge_e": 1.27, "atoms_Å": "Si 0.000 0.000 0.000; H 0.356 1.346 -0.578; C 0.049 1.462 2.372; N -0.853 0.729 1.503; C -2.041 1.496 1.175; H 0.898 0.834 2.644; H -0.467 1.768 3.287; H 0.435 2.362 1.878; H -1.787 2.395 0.599; H -2.720 0.888 0.577; H -2.556 1.808 2.088; C -1.316 0.297 -2.385; N -1.073 -0.539 -1.232; C -1.685 -1.835 -1.407; H -2.393 0.457 -2.531; H -0.930 -0.166 -3.304; H -0.840 1.269 -2.271; H -1.523 -2.463 -0.539; H -2.769 -1.733 -1.560; H -1.283 -2.340 -2.297; C 2.015 -1.957 0.326; N 1.612 -0.578 0.236; C 2.739 0.320 0.204; H 2.797 -2.176 -0.412; H 2.431 -2.214 1.313; H 1.181 -2.627 0.117; H 2.406 1.346 0.054; H 3.312 0.283 1.141; H 3.431 0.068 -0.611; O -0.705 -1.578 1.243; H -0.971 -0.540 1.737; H -0.011 -2.008 1.744"}}, "rates": {"method": "Transition-state theory for this one path, with no tunnelling or recrossing, for a free precursor molecule in 100 Pa of the co-reactant. It's capped where the step or its reverse would outrun the collisions of hard spheres 5 Å across. Where the two bind by over about 90 kJ/mol, most of the precursor can be held as their complex, and reacts more slowly than this. It's the forward rate alone, in the high-pressure limit, so a small molecule at a reactor's pressure can be far slower, and a surface far faster. The rates aren't checked against measurements, and an error of 10 kJ/mol changes one 8-fold at 300 °C. The methods share their entropies, whose error can be tenfold too, and isn't in the spread.", "200 °C": {"log10_of_the_rate_per_s": {"ωB97M-V": -5.8, "PBE0-D3(BJ)": -5.1, "r²SCAN-D4": -4.5, "ωB97M(2)": -6.0, "CCSD(T)": -6.2}, "spread_across_methods_in_powers_of_ten": 1.7, "in_ωB97M-V": {"set_by": "the saddle", "ΔH_kJ_per_mol": 66, "log10_of_the_prefactor_of_exp(−ΔH/RT)_per_s": 1.5}}, "300 °C": {"log10_of_the_rate_per_s": {"ωB97M-V": -4.5, "PBE0-D3(BJ)": -3.9, "r²SCAN-D4": -3.4, "ωB97M(2)": -4.6, "CCSD(T)": -4.8}, "spread_across_methods_in_powers_of_ten": 1.4, "in_ωB97M-V": {"set_by": "the saddle", "ΔH_kJ_per_mol": 67, "log10_of_the_prefactor_of_exp(−ΔH/RT)_per_s": 1.6}}, "400 °C": {"log10_of_the_rate_per_s": {"ωB97M-V": -3.5, "PBE0-D3(BJ)": -3.0, "r²SCAN-D4": -2.6, "ωB97M(2)": -3.7, "CCSD(T)": -3.8}, "spread_across_methods_in_powers_of_ten": 1.2, "in_ωB97M-V": {"set_by": "the saddle", "ΔH_kJ_per_mol": 67, "log10_of_the_prefactor_of_exp(−ΔH/RT)_per_s": 1.7}}}, "species": [{"species": "SiH(NMe2)3", "name": "tris(dimethylamino)silane (3DMAS)", "formula": "C6H19N3Si", "spin": "singlet", "starts_relaxed": {"by the learned potential": 32, "by DFT, until clearly higher": 3}, "in_PBE0-D3(BJ)": {"bonds_to_the_centre": [{"ligand": "H", "count": 1, "distances_Å": {"Si–H": 1.49}, "bond_order": 0.85, "relaxed_force_constant_N_per_m": 272, "ligand's_intrinsic_charge_e": -0.19}, {"ligand": "NMe2", "count": 3, "distances_Å": {"Si–N": 1.72}, "bond_order": 0.83, "relaxed_force_constant_N_per_m": 409, "ligand's_intrinsic_charge_e": -0.37}], "angles_degrees": {"H–Si–N": [104, 118], "N–Si–N": [106, 120]}, "centre's_charge_e": {"intrinsic": 1.27, "Bader": 3.05}, "dipole_moment_D": 0.65, "highest_filled_level_eV": -5.84, "orbital_gap_eV": 5.58, "zero_point_energy_kJ_per_mol": 676.4, "entropy_at_298_K_J_per_mol_K": 493, "strongest_harmonic_infrared_bands_[cm⁻¹,km/mol]": [[1024, 388], [1248, 169], [1331, 208], [2979, 543], [3016, 316]], "atoms_Å": "Si 0.000 0.000 0.000; H -1.024 0.821 -0.705; C -0.105 -2.627 0.868; N -0.744 -1.541 0.170; C -1.816 -1.969 -0.690; H -0.821 -3.164 1.503; H 0.692 -2.250 1.511; H 0.335 -3.361 0.178; H -1.476 -2.673 -1.464; H -2.604 -2.472 -0.115; H -2.267 -1.111 -1.192; C 1.424 1.523 1.830; N 0.462 0.478 1.583; C -0.320 0.158 2.751; H 0.942 2.440 2.196; H 2.155 1.215 2.589; H 1.965 1.768 0.916; H -1.063 -0.602 2.516; H -0.846 1.041 3.141; H 0.318 -0.223 3.560; C 1.340 0.556 -2.359; N 1.406 0.160 -0.977; C 2.662 -0.445 -0.613; H 2.116 1.296 -2.594; H 1.482 -0.294 -3.043; H 0.372 1.007 -2.580; H 2.868 -1.353 -1.198; H 3.498 0.248 -0.779; H 2.662 -0.717 0.443"}}, {"species": "H2O", "name": "water", "formula": "H2O", "smiles": "O", "spin": "singlet"}, {"species": "SiH(NMe2)2(OH)", "name": "bis(dimethylamino)(hydroxy)silane", "formula": "C4H14N2OSi", "spin": "singlet", "starts_relaxed": {"by the learned potential": 32, "by DFT, until clearly higher": 3}, "in_PBE0-D3(BJ)": {"bonds_to_the_centre": [{"ligand": "H", "count": 1, "distances_Å": {"Si–H": 1.491}, "bond_order": 0.83, "relaxed_force_constant_N_per_m": 269, "ligand's_intrinsic_charge_e": -0.21}, {"ligand": "NMe2", "count": 2, "distances_Å": {"Si–N": 1.705}, "bond_order": 0.85, "relaxed_force_constant_N_per_m": 451, "ligand's_intrinsic_charge_e": -0.35}, {"ligand": "OH", "count": 1, "distances_Å": {"Si–O": 1.653}, "bond_order": 0.76, "relaxed_force_constant_N_per_m": 440, "ligand's_intrinsic_charge_e": -0.47}], "angles_degrees": {"H–Si–N": [104, 117], "H–Si–O": [108], "N–Si–N": [109], "N–Si–O": [103, 117]}, "centre's_charge_e": {"intrinsic": 1.38, "Bader": 3.08}, "dipole_moment_D": 0.94, "highest_filled_level_eV": -6.27, "orbital_gap_eV": 6.04, "zero_point_energy_kJ_per_mol": 496.5, "entropy_at_298_K_J_per_mol_K": 442, "strongest_harmonic_infrared_bands_[cm⁻¹,km/mol]": [[890, 214], [1031, 205], [2173, 172], [2986, 325], [3023, 190]], "atoms_Å": "Si 0.000 0.000 0.000; H 1.410 -0.092 -0.475; C -1.288 -2.302 -0.759; N -1.182 -0.869 -0.870; C -1.949 -0.323 -1.962; H -0.695 -2.665 0.081; H -2.330 -2.606 -0.594; H -0.938 -2.810 -1.668; H -1.846 0.760 -1.994; H -3.013 -0.560 -1.843; H -1.627 -0.733 -2.929; C -1.115 -0.818 2.383; N 0.071 -0.612 1.591; C 1.299 -0.809 2.316; H -2.007 -0.662 1.775; H -1.160 -0.128 3.236; H -1.152 -1.840 2.783; H 1.389 -0.119 3.166; H 2.157 -0.651 1.661; H 1.364 -1.829 2.715; O -0.490 1.569 -0.183; H 0.166 2.236 0.011"}}, {"species": "HNMe2", "name": "dimethylamine", "formula": "C2H7N", "smiles": "CNC", "spin": "singlet"}], "run_times": ["search over shapes, conformers and spins, with the learned potential OrbMol-v2, 4 runs (3 to 29 atoms): 13 to 107 s each on 4 vCPUs (AMD EPYC).", "PBE0-D3(BJ) relaxations and vibrations, in the DFT code (29 atoms): 75 s on 16 vCPUs (AMD EPYC).", "single points in four functionals, with PBE0's charges and bond orders, in the DFT code, 2 runs (29 to 32 atoms): 69 to 89 s each on 16 vCPUs (AMD EPYC).", "PBE0-D3(BJ) relaxations and vibrations, in the DFT code, 2 runs (3 to 10 atoms): 7 to 17 s each on 4 vCPUs (AMD EPYC).", "single points in four functionals, with PBE0's charges and bond orders, in the DFT code, 2 runs (3 to 10 atoms): 13 to 28 s each on 4 vCPUs (AMD EPYC).", "PBE0-D3(BJ) relaxations and vibrations, in the DFT code (22 atoms): 78 s on 8 vCPUs (AMD EPYC).", "single points in four functionals, with PBE0's charges and bond orders, in the DFT code (22 atoms): 68 s on 8 vCPUs (AMD EPYC).", "CCSD(T) in a triple-zeta basis, and MP2 in a quadruple-zeta one, in the DFT code, 2 runs (29 to 32 atoms): 32 to 44 s each on one H200.", "CCSD(T) in a triple-zeta basis, and MP2 in a quadruple-zeta one, in the DFT code (3 atoms): 3 s on 4 vCPUs (AMD EPYC).", "CCSD(T) in a triple-zeta basis, and MP2 in a quadruple-zeta one, in the DFT code (22 atoms): 185 s on 32 vCPUs (AMD EPYC).", "CCSD(T) in a triple-zeta basis, and MP2 in a quadruple-zeta one, in the DFT code (10 atoms): 11 s on 8 vCPUs (AMD EPYC).", "search for the saddle point, with the learned potential OrbMol-v2 (32 atoms): 1,360 s on 4 vCPUs (AMD EPYC).", "PBE0-D3(BJ) saddle search and vibrations, in the DFT code (32 atoms): 88 s on 16 vCPUs (AMD EPYC)."]}